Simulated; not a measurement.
{"defect": "a vacancy of O", "passivant": "NH", "place": "0.3 Å into the amorphous HfO₂ from interface 1, the upper (001) face of Si under HfO₂", "stack": "HfO₂ on Si(001)", "series": ["the passivants of one O vacancy (at O105, a vacancy of O) in a stack of HfO₂ on Si(001), by the passivant"], "model": "The clean cell has 237 atoms and is 10.9 × 10.9 Å in the plane. It repeats 17 Å of Si and 14 Å of amorphous HfO₂, with no vacuum. The cell is a periodic stack of 17 Å of Si(001), at its own r²SCAN lattice in the plane, and 14 Å of amorphous HfO₂, of about 10.0 g/cm³. The channel's two faces have 24 Si–O and 4 Si–H bonds, and 2 Si–Si between their own atoms. The film has just enough oxygen to close every shell. The learned potentials NEP89 and PET-MAD melted the film and cooled it over about 160 ps, with restraints that kept the faces' chosen bonds, the layers and a small dipole, and kept it from crystallising. It was chosen from several such quenches for a clean gap and a weak field in the channel, in r²SCAN. r²SCAN made and undid 24 defects in it, to let it settle, and relaxed its atoms and its period. A real interface has many local structures, and this is only one model.", "method": "Plane-wave PAW DFT in our DFT code, with waves that fade out about a cutoff of 510 eV and end at 561, the one k-point (¼, ¼, ¼) and 0.01 eV of Gaussian smearing. The meta-GGA r²SCAN and the screened hybrid HSE06 each relaxed all the atoms, at a fixed lattice. The learned potential PET-MAD, which knows no charge, relaxed 52 starts of the bare defect and 84 with the passivant, and proposed their forms. Rough neutral single points, and then the relaxed states' orbitals, suggested which charges could be stable with the Fermi level between about -1.6 and 2.7 eV on HSE06's scale below. No charge past ±4 was tried, nor past ±2 in a cell that differs from the clean one only by an O atom or an added H. This case is an exception, as its search went on to +6. r²SCAN relaxed the likeliest forms, and any that were built by rule, with the charge +2, +1, 0, −1 or −2 when bare and +6, +2, +1, 0, −1 or −2 with the passivant. In each charge that the bare defect or the passivated one held, it also relaxed any new form among the lowest two that another learned potential found from those forms and 32 or more distortions. For the bare and the passivated defect that search had two rounds, whose starts and forms are counted together, repeats included. The second had more and other distortions, and handed up to twice as many forms to r²SCAN. There were also starts with the guest bonded to nearby O atoms, as nitrite, sulfite or selenite, and with any H of its own as a proton beside it. A state of the passivated defect had counted only by a dangling bond that the defect had made further out, so its charge and those beside it then had two more rounds of the search from distortions. In the end each charge's Gaussian was moved across the layers from the defect's centre, by its fitted dipole over that charge and by 4 Å at most. The dipole was fitted again there, and that correction is the one used unless it gave a lower energy. The forms were then ranked again. HSE06 relaxed the lowest of them, and further starts. Each charge's lowest state was then solved again with a free spin and a search for lower electronic states. A charge counts only if it stays at the defect, and its periodic images are removed by this study's own solution of Komsa and Pasquarello's model for layered dielectrics. The single points are only of the charges that HSE06 holds. So small a cell can't show a shallow level. A layer's band edges are calculated apart, in the same functional on a k-mesh, and lined up by the potential at its inner atoms. They are the bulk material's, and lack a thin layer's confinement, though a monolayer's are those of the lone sheet. A crystal's have r²SCAN's shift from spin–orbit coupling, which nothing else has, and a glass's lie in the tails of its bands. No energy has vibrations or temperature.", "known_errors": "Against 10 measured activation energies of H₂'s reaction with dangling bonds and of the H's loss, with zero-point terms, HSE06 was 0.35 eV off on average (16% of their size). That missed our marks, but beat predicting no change between like cases. The others' mean misses were: HISS 0.36 eV (17%), r²SCAN 0.39 eV (18%). At the Si and Ge of a channel, its barriers counted from H₂ in the gas were on average 0.33 eV too low (21%), and its energies to free an H atom 0.48 eV too high (18%). Some of the measured barriers count from H₂ dissolved in the oxide, which could move that first error by 0.1 eV (6%) either way. Those are all in Si, SiGe, SiC or SiO₂, and no other material's, passivant's or step's energy was checked. r²SCAN's anharmonic X–H stretches were on average 2.6% from 12 measured ones, some of them on free surfaces. That failed our check, as it did no better between like cases than predicting no change. Against 10 measured levels of dangling bonds at Si and SiC under SiO₂, HSE06 was 0.58 eV off on average (28% of the gap). That failed our check, as it did no better between like cases than predicting no change. On Si its +1/0 levels were on average 0.31 eV too low (28%), and its 0/−1 levels 0.13 eV too high (12%). On SiC those of a C adatom over a second-layer C, which may not be the measured centre, were 2.01 eV too high (62%). Against 46 measured levels of main-group defects in bulk crystals, placed in the middle of such stacks' channels, HSE06 gave a value for 43, and was 0.13 eV off on average (7% of the gap). That missed our marks, but beat predicting no change between like cases. Against 24 measured levels of transition metals placed likewise, HSE06 was 0.18 eV off on average (13% of the gap). That passed our check. Against 9 measured levels in insulators, which are less surely assigned, HSE06 gave a value for 7, and was 0.54 eV off on average (8% of the insulator's calculated gap), mostly too low. That missed our marks, but beat predicting no change between like cases. Against 36 measured valence offsets at insulators, HSE06 was 0.73 eV off on average (36% of their size), mostly too low. That missed our marks, but beat predicting no change between like cases. HSE06's isotropic hyperfine couplings were a median of 22% from 9 measured ones. That missed our marks, but beat predicting no change between like cases. This stack's HSE06 barrier for holes from Si into amorphous HfO₂, as a mean over its interfaces, is 0.20 eV (8%) under the median of 6 laboratories' measurements, which span 0.6 eV. This stack's HSE06 barrier for electrons from the valence edge of Si into amorphous HfO₂, as a mean over its interfaces, is 0.07 eV (2%) under one laboratory's measurement. A 4×4 k-mesh moved r²SCAN's formation energies of seven defects by up to 0.03 eV (about 1%) in a stack on Si that is 12 Å wide, and a Si vacancy's by 0.18 eV (about 5%) in one of 11 Å. The search for forms had one round unless the method says two, and it can miss a lower one, above all in a glass. After one round, a harder search put some charge over 0.1 eV lower in r²SCAN in 18 of 70 random defects, by 0.55 eV on average (19% of those formation energies) and up to 1.3. After two, a third round did so in 8 of 50 others, by 0.47 eV on average (23% of those formation energies) and up to 1.0. A state with fewer than two unpaired electrons had our DFT code's light search for lower electronic states, and its standard one lowered none of 180 such states. In 139 defects, VASP's r²SCAN levels on the same structures differed by 0.02 eV on average (0.8% of the first layer's HSE06 gap). In 73 cases drawn at random, a wider search from another seed found a passivated form over 0.1 eV lower in r²SCAN for 21, by up to 3.44 eV (74% of its binding energy). In 69 cases, VASP's r²SCAN binding energy on the same structures differed by 0.03 eV on average (0.5%).", "notes": ["In HSE06's charge +2 the group has come apart, as H239 has left it.", "In HSE06's charge −1 the group has come apart, as H239 has left it.", "In HSE06's charge −2 the group has come apart, as H239 has left it.", "Where a charge has rebonded, that goes into its binding and reaction energies too.", "At a level outside the gap of Si, one of the two charges would in time give its carrier to those bands. It stays at the defect here, since this thin cell's gap is wider or its own atoms hold it.", "Bare: In HSE06's charge 0 every held start rebonded, so that the defect left the site at which it was made, or spread into the glass. A level to a charge that stayed includes that rearrangement, which needn't be undone when the carrier returns.", "Bare: In r²SCAN charge 0 lies 0.18 eV lower, by its relaxation alone, once the defect has moved to a site nearby, which r²SCAN's values leave out and the other functionals' include. So its levels and U with that charge don't compare with theirs.", "Bare: In charge 0 the atoms ended in different forms in HSE06 and r²SCAN, so part of their difference is one of structure.", "Bare: No vacancy was annealed. An ionic glass can close up around an ionised one, so charge +2 may reach lower forms, which would raise its levels. In two bulk cells of amorphous IGZO, anneals gained 0.5 to 0.9 eV, though much of that may have been the glass's own ageing.", "Bare: The defect may have further levels in its own layer's wider gap, since a charge whose orbital lies in the bands of Si can't be kept on it here.", "With the passivant: In HSE06 these atoms have left their sites in the clean stack, by up to 2.4 Å: in charge +2, O109, O150, O164 and O193. The energies and levels of such a charge include that rearrangement.", "With the passivant: In charge 0 the atoms ended in different forms in HSE06 and r²SCAN, so part of their difference is one of structure.", "With the passivant: The starts as nitrite, in charge +6, lay too high to count or didn't keep that charge at the defect, in HSE06 too.", "With the passivant: The defect may have further levels in its own layer's wider gap, since a charge whose orbital lies in the bands of Si can't be kept on it here.", "With the passivant: In charge +2 it lies 1.4 Å into the amorphous HfO₂ from interface 1, the upper (001) face of Si under HfO₂.", "Bare: In a separate study of the same states, a cell of twice the area moved HSE06's level +1/0 by +0.16 eV (14% of the gap). So the levels aren't converged to better than that."], "conventions": "Edges, levels and orbitals count from each functional's own valence edge of Si, where that layer comes nearest to the bare defect. A built-in field makes that edge vary with depth, which moves any energy that changes the charge. A binding energy is what it takes to remove the passivant, and a reaction energy is negative where passivation gives energy off. An energy at an edge or at mid-gap has the Fermi level there in Si, and each defect in its lowest held charge. Atoms keep their numbers in the clean stack, added ones follow those, and z runs across the layers. Each near atom is at its periodic image nearest the defect, so a bond may cross the cell's edge. An IAO charge is an atom's charge in our DFT code's intrinsic atomic orbitals.", "band_edges_eV": {"HSE06": {"Si": {"valence": 0.0, "conduction": 1.13}, "amorphous HfO₂": {"valence": -2.18, "conduction": 3.37}}, "HISS": {"Si": {"valence": 0.0, "conduction": 1.41}, "amorphous HfO₂": {"valence": -2.5, "conduction": 3.85}}, "TASK": {"Si": {"valence": 0.0, "conduction": 1.0}, "amorphous HfO₂": {"conduction": 3.41}}, "r²SCAN": {"Si": {"valence": 0.0, "conduction": 0.76}, "amorphous HfO₂": {"valence": -1.67, "conduction": 2.77}}, "G₀W₀ from HSE06, in the bulk crystal, on HSE06's scale, with no like correction to the defect's levels": {"known_error": "G₀W₀'s edges aren't shown to be better than the hybrids'. It has no vertex terms or vibrations, its gap of Si is 1.41 eV, or 26% over the 1.12 measured at room temperature, and a start from r²SCAN made seven crystals' gaps 6 to 15% narrower.", "Si": {"valence": -0.55, "conduction": 0.86}}}, "binding_energy_eV": {"against a free NH radical": {"with both in charge 0": {"HSE06": 5.75, "HISS": 5.85, "r²SCAN": 6.19}, "at the conduction edge": {"HSE06": 5.75, "HISS": 5.85, "r²SCAN": 6.19}}}, "effect on the gap of Si": {"bare, it is neutral across the gap; with the passivant, it has a deep level in the gap": ["HSE06", "HISS", "TASK", "r²SCAN"]}, "lowest_held_charges_as_the_Fermi_level_rises_through_that_gap": {"bare": {"HSE06": ["0"], "HISS": ["0"], "TASK": ["0"], "r²SCAN": ["0"]}, "passivated": {"HSE06": ["+2", "0"], "HISS": ["+2", "0"], "TASK": ["+2", "0"]}}, "charge_transition_levels_eV": {"bare": {"+2/+1, which are never the lowest together in HSE06": {"HSE06": 0.12, "HISS": 0.26, "TASK": -0.2, "r²SCAN": -0.17}, "+2/0": {"HSE06": -0.21, "HISS": -0.06, "TASK": -0.49, "r²SCAN": -0.31}}, "passivated": {"0/−1, which are never the lowest together in HSE06": {"HSE06": 2.4, "HISS": 2.61, "TASK": 2.07, "r²SCAN": 1.93}, "0/−2": {"HSE06": 1.57, "HISS": 1.82, "TASK": 1.31, "r²SCAN": 1.24}, "−1/−2, which are never the lowest together in HSE06": {"HISS": 1.03, "TASK": 0.56, "r²SCAN": 0.55}}}, "agreement_of_the_functionals": {"spread_of_the_binding_energy_at_mid-gap": "0.31 eV, or 5% of HSE06's binding energy", "all_give_the_reaction_with_the_elements_one_sign": true}, "bare_at_mid-gap_in_HSE06": [{"charge": "0", "net_spin_moment_mu_B": 0, "atoms": [{"atom": "Si98", "bonds_angstrom": {"O109": 1.679, "Si90": 2.353, "Si89": 2.359, "Si103": 2.395}, "bond_angles_degrees": [104.7, 105.0, 105.3, 110.4, 112.3, 117.9], "iao_charge": 0.48, "iao_charge_in_the_clean_stack": 1.03}, {"atom": "Si103", "bonds_angstrom": {"O114": 1.63, "Si93": 2.391, "Si98": 2.395, "Si92": 2.421}, "bond_angles_degrees": [98.1, 101.7, 106.1, 107.0, 117.3, 125.1], "iao_charge": 0.59, "iao_charge_in_the_clean_stack": 1.05}, {"atom": "Hf138", "bonds_angstrom": {"O144": 2.032, "O177": 2.081, "O114": 2.13, "O200": 2.203, "O226": 2.208, "O214": 2.248, "O109": 2.547, "O189": 2.594}, "iao_charge": 1.56, "iao_charge_in_the_clean_stack": 1.54}, {"atom": "O114", "bonds_angstrom": {"Si103": 1.63, "Hf138": 2.13}, "bond_angles_degrees": [136.5], "iao_charge": -0.89, "iao_charge_in_the_clean_stack": -0.88}, {"atom": "Hf154", "bonds_angstrom": {"O191": 1.977, "O173": 1.985, "O115": 2.003, "O192": 2.114, "O132": 2.185, "O112": 2.302}, "iao_charge_in_the_clean_stack": 1.58}, {"atom": "Hf163", "bonds_angstrom": {"O201": 1.965, "O199": 2.029, "O214": 2.109, "O177": 2.123, "O195": 2.188, "O191": 2.195}, "iao_charge": 1.58, "iao_charge_in_the_clean_stack": 1.58}], "distances_across_the_defect_angstrom": {"Si98–Si103": 2.39, "Si103–Hf138": 3.5, "Si98–Hf138": 3.64}, "new_bonds_angstrom": {"Si98–Si103": 2.39, "O114–Hf138": 2.13, "Hf179–O181": 2.61}, "broken_bonds_angstrom": {"O114–Hf154": 3.98, "O114–Hf163": 3.19}, "largest_move_of_a_host_atom_angstrom": {"within 5 Å": 1.47, "beyond": 0.36}, "included_correction_for_periodic_images_eV": 0.0}], "passivated_in_HSE06": [{"charge": "+2", "net_spin_moment_mu_B": 0, "atoms": [{"atom": "N238", "bonds_angstrom": {"Si98": 1.689, "Si103": 1.74, "Hf138": 2.178}, "bond_angles_degrees": [104.2, 123.4, 132.4], "iao_charge": -1.09}, {"atom": "H239", "bonds_angstrom": {"O144": 0.961}}, {"atom": "Si89", "bonds_angstrom": {"O109": 1.691, "Si81": 2.363, "Si99": 2.372, "Si84": 2.417}, "bond_angles_degrees": [96.4, 104.3, 104.5, 104.9, 121.8, 126.8], "iao_charge": 0.49, "iao_charge_in_the_clean_stack": -0.16}, {"atom": "Si98", "bonds_angstrom": {"O109": 1.652, "N238": 1.689, "O164": 1.696, "Si90": 2.31}, "bond_angles_degrees": [98.9, 104.3, 109.1, 109.8, 112.7, 119.6], "iao_charge": 1.28, "iao_charge_in_the_clean_stack": 1.03}, {"atom": "O109", "bonds_angstrom": {"Si98": 1.652, "Si89": 1.691}, "bond_angles_degrees": [127.5], "iao_charge": -0.89}, {"atom": "Hf138", "bonds_angstrom": {"O189": 2.092, "O177": 2.097, "O144": 2.13, "O214": 2.16, "O200": 2.164, "N238": 2.178, "O114": 2.571}, "iao_charge": 1.57, "iao_charge_in_the_clean_stack": 1.54}, {"atom": "Hf141", "bonds_angstrom": {"O227": 1.977, "O189": 2.04, "O145": 2.113, "O164": 2.148, "O108": 2.167, "O150": 2.298}, "iao_charge": 1.61, "iao_charge_in_the_clean_stack": 1.53}, {"atom": "O114", "bonds_angstrom": {"Si103": 1.659, "Hf163": 2.142, "Hf138": 2.571}, "bond_angles_degrees": [81.2, 91.8, 152.9], "iao_charge": -0.88, "iao_charge_in_the_clean_stack": -0.88}], "new_bonds_angstrom": {"Si89–O109": 1.69, "Si98–O164": 1.7, "Si98–N238": 1.69, "Si103–N238": 1.74, "O114–Hf138": 2.57, "Hf135–O191": 2.26, "Hf138–N238": 2.18, "Hf141–O150": 2.3, "O144–H239": 0.96, "Hf146–O203": 2.5, "Hf148–O193": 2.09, "Hf148–O226": 2.15, "Hf179–O181": 2.48, "Hf182–O191": 2.44}, "broken_bonds_angstrom": {"Si89–Si98": 3.0, "O109–Hf138": 4.14, "O109–Hf141": 3.0, "O114–Hf154": 3.31, "O132–Hf135": 3.34, "Hf138–O226": 2.95, "O144–Hf171": 3.41, "Hf148–O189": 3.8, "Hf148–O200": 3.58, "O158–Hf215": 3.06, "Hf163–O191": 3.07, "O164–Hf168": 4.61, "Hf171–O207": 3.55, "O186–Hf220": 3.09}, "largest_move_of_a_host_atom_angstrom": {"within 5 Å": 2.49, "beyond": 0.62}, "included_correction_for_periodic_images_eV": 0.18, "near_atoms_angstrom": {"N238": [-0.76, -0.1], "Si103": [1.46, 0.44], "Hf138": [2.04], "Si98": [-0.5, -2.01, -0.83], "O114": [2.13, 0.93, 0.69], "O144": [-0.65, 1.46, 1.96], "H239": [-1.54, 1.54, 1.59], "O109": [-2.04, -1.5, -1.12], "Si92": [0.32, 2.1, -2.19], "O189": [-1.44, -1.35, 2.37], "O164": [-0.83, -3.2], "Si89": [-2.56, -0.42, -2.32], "O177": [2.27, -1.25, 2.37], "O214": [1.41, 1.17], "Si100": [-1.6, 3.1, -1.22], "Si99": [-3.36, 1.46, -1.11], "Si93": [2.97, -0.48, -2.36], "H111": [-1.42, 3.56, 0.18], "O110": [-3.71, 1.16, 0.48], "Si84": [-0.99, 0.8, -3.7], "Hf141": [-2.57, -2.81, 1.52], "Si90": [0.41, -3.17, -2.6], "Hf163": [3.28, 0.6, 2.47], "O200": [0.11, -0.57, 4.18], "Hf182": [0.15, 2.93, 3.31], "O227": [-3.95, -1.44, 1.88], "O150": [-1.52, -4.56, 2.57], "O108": [-3.7, -4.07, 0.15], "Si81": [-3.79, -3.83], "O145": [-3.9, -3.89, 2.77]}}, {"charge": "0", "net_spin_moment_mu_B": 0, "atoms": [{"atom": "N238", "bonds_angstrom": {"H239": 1.027, "Si98": 1.788, "Si103": 1.792, "Hf138": 2.68}, "bond_angles_degrees": [81.7, 102.8, 105.0, 106.0, 118.3, 130.2], "iao_charge": -0.98}, {"atom": "H239", "bonds_angstrom": {"N238": 1.027}, "iao_charge": 0.3}, {"atom": "O109", "bonds_angstrom": {"Si98": 1.623, "Hf141": 1.968}, "bond_angles_degrees": [167.7], "iao_charge": -0.84}, {"atom": "Hf138", "bonds_angstrom": {"O177": 2.031, "O144": 2.045, "O200": 2.056, "O226": 2.155, "O214": 2.226, "O189": 2.353, "N238": 2.68}, "iao_charge": 1.51, "iao_charge_in_the_clean_stack": 1.54}], "new_bonds_angstrom": {"Si98–N238": 1.79, "Si103–N238": 1.79, "Hf138–N238": 2.68, "N238–H239": 1.03}, "broken_bonds_angstrom": {"O109–Hf138": 3.01}, "largest_move_of_a_host_atom_angstrom": {"within 5 Å": 0.3, "beyond": 0.04}, "included_correction_for_periodic_images_eV": 0.0}, {"charge": "−1", "net_spin_moment_mu_B": 1, "atoms": [{"atom": "N238", "bonds_angstrom": {"Si98": 1.702, "Si103": 1.705, "Hf138": 2.299}, "bond_angles_degrees": [104.9, 125.3, 129.7], "iao_charge": -1.09}, {"atom": "H239", "bonds_angstrom": {"Si100": 1.483}, "iao_charge": -0.07}, {"atom": "Si99", "bonds_angstrom": {"O110": 1.602, "Si89": 2.309, "Si96": 2.33}, "bond_angles_degrees": [114.6, 115.3, 118.9], "iao_charge": 0.57, "iao_charge_in_the_clean_stack": 0.63}, {"atom": "Si100", "bonds_angstrom": {"H239": 1.483, "H111": 1.503, "Si91": 2.323, "Si92": 2.378}, "bond_angles_degrees": [94.8, 103.9, 109.0, 114.6, 114.8, 116.7], "iao_charge": 0.24, "iao_charge_in_the_clean_stack": 0.05}, {"atom": "O123", "bonds_angstrom": {"Si5": 1.634, "Hf169": 2.065}, "bond_angles_degrees": [137.7], "iao_charge": -0.87, "iao_charge_in_the_clean_stack": -0.88}, {"atom": "Hf211", "bonds_angstrom": {"O181": 1.989, "O184": 1.991, "O131": 2.047, "O175": 2.048, "O202": 2.087}, "iao_charge": 1.54, "iao_charge_in_the_clean_stack": 1.56}], "new_bonds_angstrom": {"Si98–N238": 1.7, "Si100–H239": 1.48, "Si103–N238": 1.7, "H111–Hf224": 2.38, "Hf138–N238": 2.3}, "broken_bonds_angstrom": {"Si99–Si100": 3.31, "O123–Hf211": 2.99}, "largest_move_of_a_host_atom_angstrom": {"within 5 Å": 1.67, "beyond": 0.34}, "hirshfeld_spins": {"Si99": 0.43, "Si100": 0.07}, "hyperfine_couplings_MHz": [{"atom": "Si99", "isotope": "Si-29", "isotropic": -278.2, "principal_values": [-387.8, -224.3, -222.6]}, {"atom": "Si88", "isotope": "Si-29", "isotropic": -44.9, "principal_values": [-53.8, -41.2, -39.9]}, {"atom": "H239", "isotope": "H-1", "isotropic": 44.1, "principal_values": [39.1, 41.6, 51.6]}, {"atom": "Si100", "isotope": "Si-29", "isotropic": -32.8, "principal_values": [-34.8, -33.5, -30.2]}], "localised_orbitals": [{"spin": "up", "filling": 1.0, "share_on_the_near_atoms": 0.58, "largest_shares": {"Si99": 0.37, "Si89": 0.06, "Si96": 0.06, "H239": 0.06}}], "included_correction_for_periodic_images_eV": 0.02}, {"charge": "−2", "net_spin_moment_mu_B": 0, "atoms": [{"atom": "N238", "bonds_angstrom": {"Si103": 1.69, "Si98": 1.697, "Hf138": 2.308}, "bond_angles_degrees": [100.7, 127.4, 131.9], "iao_charge": -1.1}, {"atom": "H239", "bonds_angstrom": {"Si100": 1.477}, "iao_charge": -0.06}, {"atom": "Si100", "bonds_angstrom": {"H239": 1.477, "Si91": 2.34, "Si92": 2.369, "Si99": 2.403}, "bond_angles_degrees": [105.6, 107.4, 107.7, 108.2, 113.1, 114.4], "iao_charge": 0.05, "iao_charge_in_the_clean_stack": 0.05}, {"atom": "H111", "bonds_angstrom": {"Hf224": 1.991, "Hf141": 2.266}, "bond_angles_degrees": [99.1], "iao_charge_in_the_clean_stack": -0.07}, {"atom": "O123", "bonds_angstrom": {"Si5": 1.625, "Hf169": 2.048}, "bond_angles_degrees": [141.1], "iao_charge": -0.87, "iao_charge_in_the_clean_stack": -0.88}, {"atom": "Hf211", "bonds_angstrom": {"O184": 1.969, "O181": 1.994, "O175": 2.041, "O131": 2.051, "O202": 2.087}, "iao_charge": 1.53, "iao_charge_in_the_clean_stack": 1.56}], "new_bonds_angstrom": {"Si98–N238": 1.7, "Si100–H239": 1.48, "Si103–N238": 1.69, "H111–Hf141": 2.27, "H111–Hf224": 1.99, "Hf138–N238": 2.31}, "broken_bonds_angstrom": {"Si100–H111": 3.94, "O123–Hf211": 3.17}, "largest_move_of_a_host_atom_angstrom": {"within 5 Å": 3.17, "beyond": 0.44}, "included_correction_for_periodic_images_eV": 0.1}], "hydrogen's_vibrations_in_r²SCAN": {"charge": "+2", "stretches_with_only_that_bond's_atoms_moving_per_cm": [{"bond": "O144–H239", "length_angstrom": 0.965, "with_H": {"harmonic": 3747, "anharmonic_fundamental": 3563}, "with_D": {"harmonic": 2728, "anharmonic_fundamental": 2630}}]}, "higher_forms_with_the_passivant": {"charge +2": {"r²SCAN": [{"eV_higher": 0.63, "net_spin_moment_mu_B": 0, "new_bonds_angstrom": {"Si89–O109": 1.73, "Si98–O164": 1.7, "Si98–N238": 1.69, "Si103–N238": 1.75, "O114–Hf138": 2.81, "Hf138–N238": 2.19, "O144–H239": 0.97, "Hf146–O203": 2.64, "Hf148–O226": 2.61, "Hf179–O181": 2.53}, "broken_bonds_angstrom": {"Si89–Si98": 3.02, "O109–Hf138": 4.06, "O114–Hf154": 3.07, "O132–Hf135": 3.0, "O144–Hf171": 3.2, "Hf148–O189": 3.21, "O164–Hf168": 4.52, "O186–Hf220": 3.09}}, {"eV_higher": 1.19, "net_spin_moment_mu_B": 0, "new_bonds_angstrom": {"Si93–N238": 1.85, "Si98–N238": 1.81, "Si103–O144": 1.75, "Si103–N238": 1.73, "O144–H239": 0.98, "Hf146–O203": 2.4, "O162–Hf205": 2.56, "Hf179–O181": 2.55}, "broken_bonds_angstrom": {"Si93–Si103": 3.07, "O144–Hf171": 4.29, "O144–Hf182": 3.02, "Hf148–O162": 3.29, "Hf148–O189": 3.16, "Hf206–O237": 2.88}}, {"eV_higher": 1.27, "net_spin_moment_mu_B": 0, "new_bonds_angstrom": {"Si92–H239": 1.73, "Si93–N238": 1.84, "Si98–N238": 1.84, "Si103–O144": 1.61, "Si103–N238": 1.71, "Si103–H239": 1.62, "Hf146–O203": 2.46, "O162–Hf205": 2.55, "Hf179–O181": 2.54}, "broken_bonds_angstrom": {"Si92–Si103": 3.23, "Si93–Si103": 3.11, "O144–Hf171": 4.15, "O144–Hf182": 3.0, "Hf148–O162": 3.29, "Hf148–O189": 3.11, "Hf166–O178": 2.92, "Hf206–O237": 2.9}}, {"eV_higher": 1.36, "net_spin_moment_mu_B": 0, "new_bonds_angstrom": {"Si93–N238": 1.83, "Si98–N238": 1.81, "Si103–O144": 1.66, "Si103–N238": 1.75, "O110–H239": 0.99, "Hf146–O203": 2.25, "O162–Hf205": 2.51, "Hf179–O181": 2.54}, "broken_bonds_angstrom": {"Si93–Si103": 3.12, "O144–Hf171": 4.2, "O144–Hf182": 3.06, "Hf148–O162": 3.31, "Hf148–O189": 3.17, "Hf166–O178": 2.97, "Hf206–O237": 2.93}}]}, "charge 0": {"HSE06": [{"eV_higher": 0.03, "net_spin_moment_mu_B": 0, "new_bonds_angstrom": {"Si98–N238": 1.71, "Si103–N238": 1.71, "Hf138–N238": 2.25, "O144–H239": 0.97}}], "r²SCAN": [{"eV_higher": 0.05, "net_spin_moment_mu_B": 0, "new_bonds_angstrom": {"Si98–N238": 1.72, "Si103–N238": 1.73, "Hf138–N238": 2.18, "O144–H239": 0.97, "O162–Hf205": 2.65, "O178–Hf236": 2.74}, "broken_bonds_angstrom": {"O109–Hf138": 3.08, "O144–Hf171": 3.21, "Hf148–O162": 3.22, "Hf148–O189": 3.23, "Hf166–O178": 3.06, "Hf206–O237": 2.91}}, {"eV_higher": 0.84, "net_spin_moment_mu_B": 0, "new_bonds_angstrom": {"Si98–N238": 1.71, "Si103–N238": 1.71, "O110–H239": 0.99, "Hf138–N238": 2.28}}, {"eV_higher": 1.07, "net_spin_moment_mu_B": 0, "new_bonds_angstrom": {"Si98–N238": 1.7, "Si99–H239": 1.67, "Si100–H239": 1.58, "Si103–N238": 1.7, "Hf138–N238": 2.33}, "broken_bonds_angstrom": {"Si99–Si100": 3.25}}, {"eV_higher": 1.34, "net_spin_moment_mu_B": 0, "new_bonds_angstrom": {"Si98–N238": 1.7, "Si103–N238": 1.72, "O109–H239": 0.99, "Hf138–N238": 2.34}, "broken_bonds_angstrom": {"O109–Hf138": 3.17}}, {"eV_higher": 2.0, "net_spin_moment_mu_B": 0, "new_bonds_angstrom": {"Si98–N238": 1.71, "Si100–H239": 1.5, "Si103–N238": 1.69, "Hf138–N238": 2.36}, "broken_bonds_angstrom": {"Si91–Si100": 3.19}}]}, "charge −1": {"HSE06": [{"eV_higher": 0.28, "net_spin_moment_mu_B": 1, "new_bonds_angstrom": {"Si98–N238": 1.7, "Si100–H239": 1.5, "Si103–N238": 1.71, "Hf138–N238": 2.29}, "broken_bonds_angstrom": {"Si91–Si100": 3.17, "O123–Hf211": 2.97}}], "r²SCAN": [{"eV_higher": 0.27, "net_spin_moment_mu_B": 1, "new_bonds_angstrom": {"Si98–N238": 1.71, "Si100–H239": 1.51, "Si103–N238": 1.71, "Hf138–N238": 2.29}, "broken_bonds_angstrom": {"Si91–Si100": 3.17}}]}, "charge −2": {"r²SCAN": [{"eV_higher": 0.3, "net_spin_moment_mu_B": 0, "new_bonds_angstrom": {"Si98–N238": 1.71, "Si100–H239": 1.51, "Si103–N238": 1.71, "H111–Hf224": 2.19, "Hf138–N238": 2.27}, "broken_bonds_angstrom": {"O123–Hf211": 3.05}}, {"eV_higher": 0.46, "net_spin_moment_mu_B": 0, "new_bonds_angstrom": {"Si98–N238": 1.71, "Si103–N238": 1.71, "Hf138–N238": 2.25}, "broken_bonds_angstrom": {"Si91–Si100": 2.84, "O123–Hf211": 2.93}}]}}, "charges_tried_and_not_held_with_the_passivant": {"HSE06": {"+6": "a hole lay in the stack's own filled states, wholly or in part"}, "r²SCAN": {"+6": "a hole lay in the stack's own filled states, wholly or in part", "+1": "a hole lay in the stack's own filled states, wholly or in part"}}, "run_times": ["r²SCAN relaxation in our DFT code, 20 runs (236 to 237 atoms): 120 to 673 s each on 16 vCPUs (AMD EPYC, AMD EPYC 9755, Intel Xeon, Intel Xeon 6975P-C).", "search of the defect's forms with the learned potential PET-MAD, 4 runs (236 to 238 atoms): 427 to 538 s each on 16 vCPUs (AMD EPYC, Intel Xeon).", "r²SCAN single point with a search for lower states in our DFT code, 4 runs (236 to 237 atoms): 243 to 941 s each on 16 vCPUs (AMD EPYC, Intel Xeon).", "r²SCAN rough single points on the proposed forms in our DFT code, 12 runs (236 to 238 atoms): 31 to 294 s each on 16 vCPUs (AMD EPYC, AMD EPYC 9755, Intel Xeon).", "relaxations with a learned potential, and not DFT, 18 runs (236 to 238 atoms): 4 to 15 s each on one shared H100.", "HSE06 relaxation in our DFT code, 3 runs (236 to 237 atoms): 712 to 3,114 s each on 16 vCPUs (AMD EPYC, AMD EPYC 9755, Intel Xeon).", "HSE06 single point with a search for lower states in our DFT code, 4 runs (236 to 237 atoms): 1,194 to 4,140 s each on 32 vCPUs (AMD EPYC, AMD EPYC 9755).", "HSE06 relaxation in our DFT code (236 atoms): 1,188 s on 32 vCPUs (AMD EPYC 9755).", "r²SCAN relaxation in our DFT code, 39 runs (237 to 238 atoms): 13 to 44 s each on one H100.", "r²SCAN single point with a search for lower states in our DFT code, 7 runs (238 atoms): 16 to 19 s each on one H100.", "HSE06 relaxation in our DFT code, 9 runs (238 atoms): 23 to 51 s each on one H100.", "HSE06 single point with a search for lower states in our DFT code, 5 runs (238 atoms): 57 to 64 s each on one H100.", "HISS single point with a search for lower states in our DFT code, 7 runs (236 to 238 atoms): 71 to 97 s each on one H100.", "HISS single point with a search for lower states in our DFT code (237 atoms): 1,365 s on 32 vCPUs (AMD EPYC).", "TASK single point with a search for lower states in our DFT code, 7 runs (236 to 238 atoms): 17 to 27 s each on one H100.", "TASK single point with a search for lower states in our DFT code (237 atoms): 240 s on 16 vCPUs (AMD EPYC).", "r²SCAN displacements of hydrogen in our DFT code (238 atoms): 298 s on 16 vCPUs (AMD EPYC)."]}